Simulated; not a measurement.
{"step": "Ru(acac)2(CO)2* → Ru(acac)(CO)2* + acac*", "covered_by": "acac*, 3 in the cell, or 1.9 a nm²", "abbreviations": {"acac": "acetylacetonate, C5H7O2"}, "face": "RuAl(100)", "about": "Part of a network of reactions for the thermal atomic layer deposition of RuAl on itself. The slab was cut from the crystal at rev-vdW-DF2's lattice (a = 2.993 Å), and is 8.8 Å thick, with its lowest 57% of atoms held and Al outermost. In rev-vdW-DF2 it had the lowest surface energy of 8 endings of 5 low-index faces that aren't polar, each in its smallest cell, at chemical potentials midway between those of the film's equilibria with its two neighbouring solids. In rev-vdW-DF2's tests of this slab with Cl, CO and an adatom, a finer k-mesh than the energies' moved an energy of adsorption by up to 0.02 eV (0.9%), a wider cell (where the site was the same) by 0.02 eV (0.9%), and more held layers by 0.02 eV (1.2%), where the percentages are of those energies' mean size.", "method": "Plane-wave PAW DFT in our DFT code. rev-vdW-DF2 made the structures and vibrations, from starts that learned potentials proposed, and r²SCAN+rVV10, optB88-vdW and RPBE are single points on those structures. optB88-vdW is close kin to rev-vdW-DF2, so their agreement shows little. RPBE has no dispersion, so it binds large fragments too weakly, to the slab and to each other. A star marks what is adsorbed. Energies are electronic, with no zero-point energy unless they say so. PET-MAD ran with D3 dispersion. The slab is Al72Ru54, with its lowest 72 atoms held, in a cell of 1.61 nm² by 30 Å, with a dipole correction. Its k-mesh is 2×2 shifted for structures and 3×3 for energies, which are extrapolated from a Gaussian smearing of 0.2 eV. Each energy had a search for lower electronic states. rev-vdW-DF2's also tested for a magnet, and the other methods have spin only where it found one. In a bond or a structure the slab's atoms are marked (s) and the layer's (l), and z is from the slab's highest atom under the layer alone. Atoms count as bonded within 1.22 times the sum of their covalent radii plus 0.1 Å, and hollows of different stacking aren't told apart. Wavenumbers are with the slab held still, so by the reduced mass the stretch of a bond to one of its atoms is too low, by up to about half where that atom is much the lighter. The layer is held still too, so the stretch of a heavy atom's bond to one of its light atoms can be several times too low. The layer's copies are spectators, and whatever the equation names is added to them. Every structure has that same count, which stay whole on the slab but are arranged anew, and its energy is taken against the layer alone, as its own search arranged it, which needn't be the lowest way. What is added can squeeze the spectators into the rest of a small cell, which can cost more than on a wide face at this coverage. Only a metal atom that is added, bare or in a complex, may bond to spectators, and not if one of its ligands is their like. Any other bond to one counts as another species, and so as another step. Whether such a layer would form, or last at a process's temperature, isn't tested here. Each reactant and product is at its lowest found, in a cell of its own with the whole layer. But Ru(acac)2(CO)2* was sought by landing the free molecule, so a lower form may lie behind a barrier. A path may pass through such a form, and the values still count from the given one.", "the_layer_alone_in_rev-vdW-DF2": {"copies_by_their_bonds": {"O to 1 Al (×2)": 3}}, "search": "The learned potential PET-MAD began 32 scans, tried tops in 144 further arrangements of the spectators, and refined the lowest. A further search put DFT's top on the clean face among the spectators. Another search began from a low pose of Ru(acac)2(CO)2* that DFT had relaxed. DFT tried only the lowest few paths, and a lower one may exist. Moves between sites, of the spectators too, are taken to be faster than the step.", "known_errors": ["Against 15 barriers of small molecules on Ru, Rh, Ir and NiAl, derived from measurements (three are those of functionals that match molecular beams, one of them RPBE), the mean absolute error was 0.41 eV (46% of the mean size) in rev-vdW-DF2, 0.50 (55%) in r²SCAN+rVV10, 0.35 (39%) in optB88-vdW and 0.16 (18%) in RPBE. On average rev-vdW-DF2 put the 7 from the gas 0.56 eV (77%) too low, the 5 splittings on the surface 0.29 eV (31%) too low and the 3 recombinations 0.28 eV (22%) too high. In rev-vdW-DF2, 29 differences between them of over 0.2 eV (0.87 on average) were 58% off, and 86% had the right sign. So rev-vdW-DF2 missed our pass mark (0.2 eV and 25%, with differences under 50% off and 85% right in sign). RPBE met it. Trends between faces are barely tested. No measured case had a halogen, a precursor or a large ligand, or was on Mo or a silicide.", "In all 26 whole reactions that were checked against tabulated enthalpies (of metal halides, carbonyls and RuO₄), all four methods put the way from the gaseous precursor to the film too far uphill, by a mean 1.6 to 1.9 eV a molecule (47% to 57% of the mean size). Their spread doesn't show this error, and how it's shared among the steps is unknown.", "That check is of clean faces. Among spectators only two values were checked, water's binding among O on Ru and CO's barrier to burning among O on Rh (with 0.44 of a layer, against the measured 0.5), and the mean absolute error was 0.18 eV (20% of the mean size) in rev-vdW-DF2, 0.33 (37%) in r²SCAN+rVV10, 0.18 (21%) in optB88-vdW and 0.27 (30%) in RPBE. These are too few for a pass.", "A lower arrangement may exist. A fragment that is no step's reactant has seldom had such a start.", "Of 161 random states and tops on covered faces, a search twice as long from another seed found one lower by over 0.1 eV for 29 (18%), by 1.12 eV at most, and only a higher one for 25. It found one for 1 of the 2 that had none.", "In 14 random cases with no spin in the narrower cells, VASP's r²SCAN+rVV10 gave the saddles' heights over their two ends within 0.008 eV of this program's on average (1.0% of their mean size), and 0.04 eV at worst."], "outcome": "The top is a saddle that was converged on DFT's forces, with a negative curvature along its mode. DFT relaxations from its two sides gave the structures before and after it. Those could stop at 0.05 eV/Å, so either may be a shelf and no true minimum.", "top_above_the_reactants_eV": {"covered": {"rev-vdW-DF2": 1.5, "r²SCAN+rVV10": 1.32, "optB88-vdW": 1.47, "RPBE": 1.1, "range": "0.40 eV, 30% of their mean size (0.18 eV without RPBE)"}, "clean": {"rev-vdW-DF2": 0.81, "r²SCAN+rVV10": 0.92, "optB88-vdW": 0.78, "RPBE": 0.81}}, "top_above_the_free_molecule_eV": {"covered": {"rev-vdW-DF2": -2.36, "r²SCAN+rVV10": -2.48, "optB88-vdW": -2.89, "RPBE": 0.85, "range": "3.74 eV, 174% of their mean size (0.53 eV without RPBE)", "signs": "differ, but only by RPBE's"}, "clean": {"rev-vdW-DF2": -3.7, "r²SCAN+rVV10": -3.53, "optB88-vdW": -4.08, "RPBE": -1.38}}, "rise_of_the_top_from_the_clean_face_eV": {"rev-vdW-DF2": 1.34, "r²SCAN+rVV10": 1.05, "optB88-vdW": 1.19, "RPBE": 2.23, "range": "1.18 eV, 81% of their mean size (0.29 eV without RPBE)", "signs": "agree"}, "rates": {"about": "By transition-state theory, at kT/h over the highest in free energy of the top and the two sides, with no tunnelling, diffusion or count of equivalent paths. Where two fragments meet, a constant is per site, and is to be multiplied by both coverages. The adsorbate's atoms vibrate harmonically on a rigid slab, with imaginary modes and those under 50 cm⁻¹ raised to that, which understates the entropy of what is loosely bound. They leave out the layer's own vibrations and the entropy of its arrangements. The products apart have no energy here, so no rise to them is counted.", "°C": [200, 300, 400], "forward": {"rev-vdW-DF2_zero_point_change_to_the_top_eV": -0.01, "rev-vdW-DF2_prefactor_over_the_top_at_300_°C_per_s": "4.3e+13", "log10_rate_constant_per_s": {"rev-vdW-DF2": [-2.3, 0.5, 2.5], "r²SCAN+rVV10": [-0.3, 2.2, 3.9], "optB88-vdW": [-2.0, 0.8, 2.7], "RPBE": [2.0, 4.1, 5.5], "range": [4.3, 3.6, 3.0], "range_without_RPBE": [2.0, 1.7, 1.4]}}, "from_the_gas": {"about": "Of an ideal gas that is trapped at every collision, and then either leaves or takes this step, on 15 sites a nm². It assumes a free way to where the path begins, which may be a ready hole in the layer, so the real chance may be orders of magnitude lower.", "collisions_per_site_and_s_at_10_Pa": [4300.0, 3900.0, 3600.0], "log10_chance_per_collision_if_the_way_in_is_free": {"rev-vdW-DF2": [0.0, 0.0, 0.0], "r²SCAN+rVV10": [0.0, 0.0, 0.0], "optB88-vdW": [0.0, 0.0, 0.0], "RPBE": [-16.8, -15.2, -14.1], "range": [16.8, 15.2, 14.1], "range_without_RPBE": [0.0, 0.0, 0.0]}}}, "in_rev-vdW-DF2": {"apart": {"Ru(acac)2(CO)2*": "O to 1 Al (×4); C to 1 Al"}, "along_the_path": {"before": {"eV_against_the_top_on_the_structures_mesh": -0.88, "parting_Ru1–O7_Å": 2.16, "bonded": "C to 1 Al (×3); O to 1 Al (×3)"}, "top": {"eV_against_the_top_on_the_structures_mesh": 0.0, "parting_Ru1–O7_Å": 2.38, "bonded": "C to 1 Al; O to 1 Al (×3)"}, "after": {"eV_against_the_top_on_the_structures_mesh": -0.4, "parting_Ru1–O7_Å": 3.17, "bonded": "C to 1 Al; O to 1 Al (×3)"}}, "at_the_top": {"bonds_to_the_slab_Å": {"C6–Al(s)": [2.16], "O7–Al(s)": [1.84], "O15–Al(s)": [1.85], "O33–Al(s)": [1.99]}, "own_bonds_Å": {"C2–C6": 1.52, "Ru1–O7": 2.38, "C6–O7": 1.42, "C6–C8": 1.46, "C8–C10": 1.39, "C10–C11": 1.51, "C10–O15": 1.36, "C16–C20": 1.51, "Ru1–O21": 2.1, "C20–O21": 1.28, "C20–C22": 1.4, "C22–C24": 1.41, "C24–C25": 1.51, "Ru1–O29": 2.16, "C24–O29": 1.27, "Ru1–C30": 1.84, "C30–O31": 1.17, "Ru1–C32": 1.78, "C32–O33": 1.2}, "bader_charge_e": -2.57, "bader_charges_e": {"Ru1": 1.13, "C2": 0.02, "C6": 0.05, "O7": -1.25, "C8": -0.1, "C10": 0.39, "C11": 0.01, "O15": -1.32, "C16": 0.01, "C20": 0.76, "O21": -1.13, "C22": -0.07, "C24": 0.79, "C25": 0.01, "O29": -1.11, "C30": 0.9, "O31": -1.14, "C32": 0.74, "O33": -1.33}, "work_function_eV": {"the_layer_alone": 2.74, "with_it": 3.02}, "moment_of_the_cell_μB": 0.74, "wavenumbers_cm-1": "73i 34 49 54 55 60 64 85 90 116 123 130 135 138 160 168 174 184 196 200 216 217 230 240 249 265 278 312 323 366 380 395 412 424 434 441 492 507 522 533 558 581 594 628 637 643 655 761 809 836 870 922 925 936 985 996 1002 1003 1007 1010 1012 1053 1158 1182 1191 1247 1296 1325 1333 1336 1342 1394 1400 1406 1416 1419 1425 1427 1433 1447 1504 1505 1535 1716 1918 2889 2890 2935 2937 2938 2942 2994 3006 3026 3040 3042 3054 3067 3099", "to_the_nearest_spectators_Å": ["H5–H(l) 2.08", "O33–C(l) 2.65", "H13–H(l) 2.67"], "structure_Å": "Ru1 0.00 0.00 3.49; C2 -1.06 -3.57 2.78; H3 -0.83 -3.22 3.80; H4 -0.16 -4.06 2.38; H5 -1.86 -4.33 2.82; C6 -1.45 -2.41 1.88; O7 -0.34 -1.55 1.71; C8 -2.71 -1.74 2.20; H9 -3.50 -2.40 2.58; C10 -3.02 -0.39 2.14; C11 -4.28 0.14 2.77; H12 -4.06 0.51 3.78; H13 -4.67 1.00 2.19; H14 -5.07 -0.63 2.83; O15 -2.10 0.57 1.83; C16 -3.14 -1.50 6.19; H17 -2.50 -2.26 6.67; H18 -3.74 -2.02 5.42; H19 -3.80 -1.05 6.94; C20 -2.26 -0.48 5.50; O21 -1.47 -0.96 4.62; C22 -2.40 0.88 5.82; H23 -3.11 1.14 6.60; C24 -1.72 1.94 5.18; C25 -2.02 3.36 5.62; H26 -2.93 3.42 6.23; H27 -1.18 3.75 6.20; H28 -2.13 4.00 4.73; O29 -0.85 1.82 4.26; C30 1.30 -1.04 4.27; O31 2.17 -1.63 4.79; C32 1.35 0.63 2.50; O33 2.32 0.91 1.86; Al(s) -1.88 -3.19 -0.09; Al(s) 0.17 -1.19 -0.02; Al(s) -1.89 0.94 0.03; Al(s) 2.34 0.99 -0.13; H(l) -2.59 -5.52 4.35; C(l) 3.78 2.82 2.97; H(l) -5.93 3.07 3.31"}}, "notes": ["On the clean face, the saddle's mode hardly changes the reacting Ru–C distance, so it's mainly another motion, such as a turn, a slide or an approach to the slab.", "The two faces' tops are bound in unlike ways, so their difference includes a change of path."], "doubts": ["The barrier to getting through the layer from the gas has no estimate here, and may be what limits this step.", "Some of these results are doubtful; see the notes after them."], "notes_on_the_results": {"doubts": ["In rev-vdW-DF2 1 of 6 starts of Ru(acac)2(CO)2* didn't stay as they were. The lowest of those bonded to a spectator, or changed or pushed off one, 0.05 eV above the given state."]}, "run_times": ["a search for a fragment's layers with the learned potential PET-MAD (266 atoms): 10,473 s on 16 vCPUs (AMD EPYC).", "anneals by molecular dynamics, and relaxations with a learned potential, and not DFT (168 atoms): 122 s on one shared H100.", "relaxations with a learned potential, and not DFT (168 atoms): 2 s on one shared H100.", "rev-vdW-DF2 relaxation of a slab in our DFT code, 4 runs (168 atoms): 309 to 444 s each on 16 vCPUs (AMD EPYC).", "rev-vdW-DF2 single point on a slab in our DFT code, with a search for lower electronic states, 2 runs (168 atoms): 72 to 954 s each on 16 vCPUs (AMD EPYC).", "a search for a fragment's poses with the learned potential PET-MAD (159 atoms): 1,944 s on 16 vCPUs (AMD EPYC).", "a search for a step's saddles with the learned potential PET-MAD, 4 runs (159 to 201 atoms): 2,091 to 10,109 s each on 16 vCPUs (AMD EPYC, Intel Xeon).", "a search for a fragment's poses among spectators with the learned potential PET-MAD (201 atoms): 1,079 s on 16 vCPUs (AMD EPYC).", "rev-vdW-DF2 search for a saddle and its ends in our DFT code, with the learned potential PET-MAD choosing the steps, 2 runs (201 atoms): 12,834 to 23,286 s each on 16 vCPUs (AMD EPYC, Intel Xeon).", "r²SCAN+rVV10 single point on a slab in our DFT code, with a search for lower electronic states (168 atoms): 415 s on 16 vCPUs (AMD EPYC).", "optB88-vdW single point on a slab in our DFT code, with a search for lower electronic states (168 atoms): 159 s on 16 vCPUs (AMD EPYC).", "RPBE single point on a slab in our DFT code, with a search for lower electronic states (168 atoms): 119 s on 16 vCPUs (AMD EPYC).", "rev-vdW-DF2 single point on a slab in our DFT code, with a search for lower electronic states (201 atoms): 345 s on 32 vCPUs (AMD EPYC).", "r²SCAN+rVV10 single point on a slab in our DFT code, with a search for lower electronic states (201 atoms): 423 s on 32 vCPUs (Intel Xeon).", "optB88-vdW single point on a slab in our DFT code, with a search for lower electronic states (201 atoms): 249 s on 32 vCPUs (AMD EPYC).", "RPBE single point on a slab in our DFT code, with a search for lower electronic states (201 atoms): 210 s on 32 vCPUs (AMD EPYC).", "rev-vdW-DF2 force constants of an adsorbate by finite differences in our DFT code, 6 runs (201 atoms): 2,187 to 6,472 s each on 16 vCPUs (AMD EPYC, Intel Xeon)."]}